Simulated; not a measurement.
{"material": "amorphous SiO₂/largely crystalline HfO₂ with an oxide layer of 75% Li and 25% Sr", "family": "dipole layers between amorphous silica and largely crystalline hafnia", "design": {"dopant": "Sr", "codopant": "Li", "share": 75}, "added_cations_1e14_per_cm2": {"Li": 5.44, "Sr": 1.81}, "method": "Learned potentials made this structure. NEP89 quenched the two films, and PET-MAD relaxed them, and then, with every mass set to 25 u, melted the middle of the stack at 5000 K, held it at 3200 K for 4.5 ps, cooled it to 1400 K in 9 ps and then to 100 K, and relaxed it. r²SCAN at 500 eV (PAW, Γ point, dipole correction) then relaxed it for up to 12 steps, towards 0.12 eV/Å. Atoms tagged 0 stayed where the potentials put them, and those tagged 2 moved as one body. The undoped stacks' and crystalline oxides' values were calculated beforehand in the DFT code, with the same PAW files. A threshold shift is the vacuum step of a blank, which is the same stack with a layer of HfO₂, less this stack's.", "check_against_measurements": "This method missed its check: for six elements, differences between mean shifts were 0.32 V off, where 0.25 was allowed and predicting no change gives 0.44. That supports a large change's direction, and not its size. The other quantities are unchecked. No measured shift was compared for Li. Measured with Sr alone, in other stacks: the most negative of five caps of unknown dose (Kirsch et al., Applied Physics Letters, 2008), whose shifts were 0.25 to 0.6 V in size (Sivasubramani et al., VLSI Symposium 2007).", "limits": "There is no silicon channel, gate metal or fixed charge, and the layer was put at the interface by hand. The potentials have no explicit long-range electrostatics. PET-MAD's energies favour large dipoles more than r²SCAN's do, so it probably exaggerates differences between layers. The slab's free faces can set its gap. The melt's height is fixed by an assumed volume for each oxide, which the added thickness mostly repeats.", "note": "This is one small glass. Its step scatters from glass to glass by 0.6 to 1.2 V, depending on the layer, so only the mean of many is a prediction. A state's shares are as the DFT code divides it among the atoms, and another division would give other shares.", "zero_of_the_shifts": "The blank only adds HfO₂ to HfO₂, which should shift nothing, yet its vacuum step lies 0.26 ± 0.05 V from that of the stack with no layer, for an unknown cause. So the zero of these shifts is unsure by about that much, and those from the blank were mostly more negative than the measured ones.", "threshold_shift_of_all_cells_V": {"mean": -1.035, "standard_error": 0.076, "cells": 128, "mean_from_the_stack_with_no_layer": -0.77}, "r2SCAN": {"vacuum_step_hafnia_less_silica_eV": -1.799, "slab_gap_eV": 3.141, "highest_filled_state_shares": {"O": 0.94, "Si": 0.04, "Hf": 0.0, "Li": 0.0, "Sr": 0.01}, "lowest_empty_state_shares": {"O": 0.46, "Si": 0.01, "Hf": 0.52, "Li": 0.01, "Sr": 0.0}, "threshold_shift_V": -0.062, "largest_force_left_eV_per_angstrom": 0.082, "dopants": {"Li": {"effective_coordination_number": 3.14, "oxygen_bond_angstrom": 1.968, "share_of_its_oxygens_on_Si": 0.65, "share_of_its_oxygens_on_Hf": 0.65}, "Sr": {"effective_coordination_number": 5.68, "oxygen_bond_angstrom": 2.536, "share_of_its_oxygens_on_Si": 1.0, "share_of_its_oxygens_on_Hf": 0.08}}, "Si_O_Si_bridges": 40, "oxygens_on_one_Si": 17, "O_O_bonds": 0}, "structure_from_the_learned_potentials": {"cell_angstrom": [10.5, 10.5, 28.0], "elements": "O O O O Si O Si O O O O O Si O O Si Si Si O Si Si O O O Si O Si O O Si O O O Si O O O O O Si Si O O Si O O O O O Si Si O O O O O O Si Si O Si O O O Si Si O O Si O O Si O Hf Hf O O O O O O O O O O O O Hf O O Hf Hf O O O Hf Hf O O Hf O Hf Hf O Hf Hf Hf Hf O O Hf O Hf O O O O O O O O O O Hf O O O O Hf Hf Hf Hf O O O O Hf O Hf O O Hf O O O O Li Li Li Sr Li O Sr O O Li Li", "tags": "0100111100100001010001101111000100100000111011001000101111110001101011012121122222111221122212221112111211211122221211112111212221121222222121111111111111111", "positions_angstrom": [[7.958, 3.794, 7.757], [6.302, 8.686, 10.138], [5.118, 6.359, 5.457], [9.864, 5.05, 6.206], [2.898, 9.64, 9.742], [0.593, 3.196, 9.937], [4.912, 6.172, 15.298], [5.932, 10.346, 12.132], [9.252, 0.925, 7.909], [0.346, 1.408, 5.776], [7.34, 2.473, 16.847], [6.62, 9.999, 7.771], [1.799, 3.466, 8.72], [5.679, 4.941, 7.546], [5.818, 0.955, 5.598], [1.353, 8.159, 11.52], [1.825, 1.175, 6.453], [7.164, 9.673, 11.332], [1.164, 7.209, 6.664], [4.845, 2.131, 6.149], [5.746, 4.946, 5.913], [6.44, 3.595, 9.844], [3.057, 1.079, 16.536], [1.703, 10.051, 6.459], [10.363, 3.11, 11.373], [3.524, 6.778, 14.694], [7.967, 6.635, 12.019], [6.217, 2.851, 12.286], [5.318, 7.782, 7.787], [0.31, 5.913, 7.238], [3.46, 8.271, 6.112], [7.247, 5.93, 16.937], [8.858, 8.914, 8.938], [5.643, 9.071, 8.72], [2.887, 8.456, 10.957], [2.117, 8.838, 8.538], [7.311, 4.863, 5.449], [4.976, 3.59, 5.397], [1.847, 2.175, 7.741], [2.095, 8.552, 6.939], [9.554, 7.556, 9.492], [7.578, 0.343, 10.088], [10.213, 0.222, 10.101], [9.296, 1.217, 6.279], [8.927, 6.28, 13.342], [3.194, 3.574, 9.449], [4.357, 10.012, 9.038], [9.771, 6.56, 8.264], [8.725, 6.737, 10.604], [6.4, 3.652, 8.23], [5.002, 7.804, 6.187], [8.697, 2.614, 5.703], [0.435, 7.874, 10.25], [8.28, 0.032, 5.73], [0.019, 1.632, 12.191], [8.738, 3.388, 11.252], [4.683, 5.974, 16.92], [8.892, 0.023, 9.183], [7.152, 3.758, 11.356], [1.463, 6.894, 12.475], [6.719, 10.214, 6.134], [3.318, 1.574, 5.875], [5.481, 2.404, 7.659], [0.473, 4.147, 12.496], [10.11, 0.118, 11.702], [8.514, 4.124, 6.261], [2.583, 0.436, 10.595], [6.064, 8.851, 5.509], [4.102, 1.79, 15.49], [7.201, 8.031, 12.274], [1.253, 4.799, 7.971], [2.554, 8.127, 15.055], [6.264, 2.43, 20.779], [8.884, 9.551, 18.473], [7.729, 2.428, 22.172], [1.034, 7.451, 15.023], [10.136, 4.327, 18.934], [1.011, 5.931, 20.782], [1.011, 9.435, 20.779], [1.014, 2.434, 20.789], [8.987, 9.444, 20.582], [3.775, 7.684, 22.538], [5.499, 0.99, 15.168], [10.319, 2.586, 17.026], [2.431, 3.887, 18.119], [6.581, 4.176, 22.601], [3.738, 9.445, 20.583], [0.366, 5.782, 13.684], [1.063, 4.58, 15.13], [3.773, 4.182, 22.549], [5.151, 7.679, 21.073], [7.734, 5.928, 22.171], [5.979, 7.396, 15.17], [1.336, 7.683, 22.591], [8.989, 2.432, 20.59], [5.145, 0.681, 21.071], [6.238, 4.13, 17.216], [7.654, 0.715, 18.618], [10.284, 9.488, 17.034], [10.395, 0.684, 21.074], [5.018, 9.447, 16.998], [6.226, 7.82, 17.271], [3.569, 9.579, 18.342], [6.586, 7.679, 22.597], [3.538, 5.718, 18.555], [6.337, 0.584, 17.066], [7.734, 9.432, 22.168], [3.451, 2.176, 18.394], [10.079, 0.728, 19.005], [2.534, 8.554, 16.698], [2.483, 5.931, 22.168], [6.261, 9.43, 20.783], [2.482, 2.432, 22.176], [9.021, 4.183, 22.545], [4.688, 2.795, 16.747], [1.329, 0.681, 22.6], [9.883, 6.006, 16.828], [3.502, 2.495, 14.193], [1.81, 6.264, 17.852], [7.633, 4.16, 18.708], [9.02, 0.68, 22.546], [10.132, 7.668, 18.926], [4.927, 4.167, 18.896], [8.667, 5.945, 18.516], [6.578, 0.681, 22.597], [0.752, 9.534, 12.241], [3.771, 0.684, 22.545], [1.333, 4.185, 22.603], [10.398, 7.684, 21.069], [8.87, 2.415, 18.434], [0.58, 7.688, 17.069], [10.397, 4.18, 21.077], [7.589, 7.74, 18.743], [8.988, 5.934, 20.585], [9.025, 7.685, 22.538], [3.741, 5.929, 20.585], [2.482, 9.436, 22.166], [3.738, 2.436, 20.591], [5.146, 4.177, 21.076], [5.611, 4.79, 14.904], [6.262, 5.927, 20.786], [0.713, 4.357, 17.121], [4.612, 7.657, 18.853], [4.959, 0.715, 18.771], [2.331, 0.57, 18.811], [8.666, 10.025, 12.137], [1.728, 3.155, 13.988], [2.367, 0.045, 12.654], [5.048, 3.571, 13.577], [4.555, 1.876, 10.335], [0.791, 0.71, 17.498], [6.985, 5.33, 11.858], [4.823, 8.317, 12.75], [2.956, 9.253, 14.025], [7.494, 9.422, 16.823], [6.268, 1.193, 13.335], [7.559, 6.175, 14.954]]}, "structure_after_r2SCAN": {"cell_angstrom": [10.5, 10.5, 28.0], "elements": "O O O O Si O Si O O O O O Si O O Si Si Si O Si Si O O O Si O Si O O Si O O O Si O O O O O Si Si O O Si O O O O O Si Si O O O O O O Si Si O Si O O O Si Si O O Si O O Si O Hf Hf O O O O O O O O O O O O Hf O O Hf Hf O O O Hf Hf O O Hf O Hf Hf O Hf Hf Hf Hf O O Hf O Hf O O O O O O O O O O Hf O O O O Hf Hf Hf Hf O O O O Hf O Hf O O Hf O O O O Li Li Li Sr Li O Sr O O Li Li", "tags": "0100111100100001010001101111000100100000111011001000101111110001101011012121122222111221122212221112111211211122221211112111212221121222222121111111111111111", "positions_angstrom": [[7.958, 3.794, 7.757], [6.311, 8.696, 10.126], [5.118, 6.359, 5.457], [9.864, 5.05, 6.206], [2.888, 9.666, 9.719], [0.547, 3.172, 9.873], [4.642, 6.197, 15.054], [5.901, 10.403, 12.07], [9.252, 0.925, 7.909], [0.346, 1.408, 5.776], [7.024, 2.512, 16.58], [6.62, 9.999, 7.771], [1.799, 3.466, 8.72], [5.679, 4.941, 7.546], [5.818, 0.955, 5.598], [1.334, 8.202, 11.476], [1.825, 1.175, 6.453], [7.14, 9.706, 11.305], [1.164, 7.209, 6.664], [4.845, 2.131, 6.149], [5.746, 4.946, 5.913], [6.401, 3.606, 9.83], [2.786, 1.099, 16.261], [1.703, 10.051, 6.459], [10.294, 3.113, 11.288], [3.25, 6.817, 14.498], [7.888, 6.665, 11.961], [6.165, 2.884, 12.256], [5.318, 7.782, 7.787], [0.31, 5.913, 7.238], [3.46, 8.271, 6.112], [6.954, 5.974, 16.68], [8.858, 8.914, 8.938], [5.643, 9.071, 8.72], [2.867, 8.501, 10.936], [2.117, 8.838, 8.538], [7.311, 4.863, 5.449], [4.976, 3.59, 5.397], [1.847, 2.175, 7.741], [2.095, 8.552, 6.939], [9.548, 7.562, 9.478], [7.564, 0.364, 10.064], [10.19, 0.237, 10.092], [9.296, 1.217, 6.279], [8.819, 6.278, 13.283], [3.18, 3.583, 9.466], [4.357, 10.012, 9.038], [9.771, 6.56, 8.264], [8.716, 6.752, 10.592], [6.4, 3.652, 8.23], [5.002, 7.804, 6.187], [8.697, 2.614, 5.703], [0.425, 7.918, 10.204], [8.28, 0.032, 5.73], [-0.033, 1.666, 12.16], [8.673, 3.398, 11.199], [4.405, 6.023, 16.674], [8.876, 0.022, 9.172], [7.097, 3.789, 11.327], [1.422, 6.895, 12.373], [6.719, 10.214, 6.134], [3.318, 1.574, 5.875], [5.481, 2.404, 7.659], [0.4, 4.185, 12.364], [10.071, 0.139, 11.686], [8.514, 4.124, 6.261], [2.556, 0.475, 10.544], [6.064, 8.851, 5.509], [3.824, 1.815, 15.214], [7.16, 8.068, 12.256], [1.253, 4.799, 7.971], [2.321, 8.187, 14.85], [5.923, 2.484, 20.493], [8.575, 9.596, 18.183], [7.388, 2.482, 21.886], [0.791, 7.541, 14.786], [9.809, 4.379, 18.664], [0.67, 5.984, 20.496], [0.67, 9.489, 20.493], [0.673, 2.488, 20.503], [8.646, 9.498, 20.295], [3.434, 7.738, 22.252], [5.235, 1.036, 14.927], [10.004, 2.652, 16.745], [2.122, 3.941, 17.889], [6.24, 4.23, 22.315], [3.397, 9.499, 20.296], [0.258, 5.816, 13.528], [0.948, 4.619, 14.96], [3.432, 4.236, 22.262], [4.81, 7.733, 20.786], [7.393, 5.981, 21.884], [5.71, 7.418, 14.922], [0.995, 7.737, 22.305], [8.648, 2.485, 20.304], [4.804, 0.735, 20.785], [5.923, 4.171, 16.938], [7.341, 0.761, 18.353], [9.972, 9.526, 16.75], [10.054, 0.737, 20.788], [4.716, 9.487, 16.734], [5.915, 7.861, 17.028], [3.255, 9.647, 18.069], [6.246, 7.732, 22.311], [3.228, 5.765, 18.278], [6.031, 0.61, 16.812], [7.393, 9.486, 21.882], [3.141, 2.226, 18.108], [9.76, 0.781, 18.713], [2.243, 8.595, 16.491], [2.142, 5.984, 21.882], [5.92, 9.484, 20.496], [2.141, 2.486, 21.89], [8.68, 4.236, 22.259], [4.351, 2.87, 16.449], [0.988, 0.734, 22.314], [9.59, 6.05, 16.532], [3.243, 2.467, 13.881], [1.493, 6.316, 17.617], [7.315, 4.207, 18.435], [8.68, 0.734, 22.26], [9.817, 7.72, 18.646], [4.611, 4.209, 18.616], [8.359, 5.987, 18.229], [6.237, 0.735, 22.311], [0.712, 9.559, 12.207], [3.43, 0.737, 22.258], [0.992, 4.238, 22.317], [10.058, 7.737, 20.783], [8.548, 2.467, 18.143], [0.278, 7.733, 16.803], [10.056, 4.234, 20.791], [7.277, 7.781, 18.486], [8.647, 5.987, 20.299], [8.684, 7.738, 22.252], [3.4, 5.982, 20.299], [2.141, 9.489, 21.88], [3.397, 2.489, 20.304], [4.805, 4.231, 20.79], [5.322, 4.809, 14.672], [5.921, 5.98, 20.5], [0.426, 4.405, 16.886], [4.311, 7.708, 18.588], [4.646, 0.777, 18.5], [2.009, 0.632, 18.528], [8.628, 10.051, 12.12], [1.5, 3.188, 13.742], [2.295, 0.185, 12.563], [4.819, 3.582, 13.359], [4.556, 1.863, 10.305], [0.455, 0.754, 17.192], [6.908, 5.366, 11.783], [4.766, 8.424, 12.694], [2.818, 9.327, 13.888], [7.185, 9.46, 16.563], [6.222, 1.263, 13.246], [7.397, 6.27, 14.77]]}, "run_times": ["melt and quench of 2 cells with the learned potential PET-MAD, 64 runs (157 atoms): 3,216 to 5,076 s each on 4 vCPUs (AMD EPYC).", "r²SCAN relaxation, 128 runs (157 atoms): 80 to 782 s each on 16 vCPUs (AMD EPYC, Intel Xeon).", "HSE06 single point, 4 runs (157 atoms): 375 to 654 s each on 16 vCPUs (AMD EPYC)."]}